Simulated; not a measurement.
{"formula": "CaIrGa", "space_group": "Pnma", "property": "relaxed structure and formation energy", "method": {"name": "r²SCAN", "program": "our DFT code", "known_error": "On alloys and other crystals with few anions or none in our tests, it missed measured formation enthalpies by 0.05 eV per atom and volumes by 1.5% on average. Its competing phases and elements may have used any of our builds. Put on one zero, their energies agreed within 0.13 meV per atom in nine of ten, but about one magnetic run in fifty ended in another state."}, "notes": ["A learned potential took the relaxation's first steps, and DFT finished it. No distortion of lower symmetry was looked for, except any that an order of spins or orbitals brings, so the crystal may be unstable against one.", "The values with spin–orbit coupling rest on a further run, with no atom moved. All the others leave it out. In our tests on six compounds, our DFT code and VASP differed by 0.01 eV per atom on average in the coupling's effect on the formation energy.", "The hull is built from a list of measured and predicted phases of these elements, in the same method. Most of those were relaxed by a learned potential and then loosely by DFT, which in a few left the potential's cell as it was.", "In our tests the cohesive energies of 22 transition metals missed by 0.4 eV per atom on average, and a compound carries its elements' errors in proportion.", "The states at the Fermi level are averaged over about 0.1 eV.", "The formation energy is relative to fcc Ca, fcc Ir and α-Ga.", "Our list of phases has no other structure of this formula, so none was compared."], "values": {"formation_energy_eV_per_atom": -0.673, "energy_above_hull_meV_per_atom": 0, "cohesive_energy_eV_per_atom": 4.69, "band_gap_eV": 0.0, "states_at_fermi_level_per_eV_per_atom": 0.43, "unenhanced_sommerfeld_coefficient_mJ_per_K2_per_mol_of_atoms": 1.0, "density_g_per_cm3": 8.72, "volume_Å3_per_atom": 19.18, "magnetic_order": "none", "formation_energy_with_spin_orbit_eV_per_atom": -0.651, "band_gap_with_spin_orbit_eV": 0.0, "states_at_fermi_level_with_spin_orbit_per_eV_per_atom": 0.46, "dimensions_of_bonding": 3, "is_polar": false, "nearest_neighbours_Å": {"Ir–Ga": 2.54, "Ca–Ir": 3.0}, "neighbours": {"Ca": "6 Ir at 3.00 to 3.34 Å, 6 Ga at 3.02 to 3.22 Å and 2 Ca at 3.48 Å", "Ir": "4 Ga (1 at 2.54, 2 at 2.56 and 1 at 2.57 Å) and 6 Ca at 3.00 to 3.34 Å", "Ga": "4 Ir (1 at 2.54, 2 at 2.56 and 1 at 2.57 Å) and 6 Ca at 3.02 to 3.22 Å"}, "shortest_distances_of_other_pairs_Å": {"Ir–Ir": 3.58, "Ga–Ga": 3.67}, "lowest_mixture_of_other_formulas": [{"formula": "Ca3Ir2Ga3", "space_group": "Pnma", "share_of_atoms": 0.444, "formation_energy_eV_per_atom": -0.697, "structure_is_from": "the Materials Project"}, {"formula": "Ca2Ir2Ga", "space_group": "Immm", "share_of_atoms": 0.278, "formation_energy_eV_per_atom": -0.639, "structure_is_from": "OQMD"}, {"formula": "CaIr2Ga2", "space_group": "P4/nmm", "share_of_atoms": 0.278, "formation_energy_eV_per_atom": -0.661, "structure_is_from": "OQMD"}], "energy_above_that_mixture_meV_per_atom": -2}, "structure": {"cell": {"a": 7.233, "b": 4.4, "c": 7.231}, "sites": [["Ca", "4c", 0.0082, 0.25, 0.1865], ["Ir", "4c", 0.3234, 0.25, 0.9171], ["Ga", "4c", 0.1786, 0.25, 0.5968]], "relaxed_in": "r²SCAN", "before_relaxation": {"source": "a calculated one from the Open Quantum Materials Database", "space_group": "Pnma", "cell": {"a": 7.2, "b": 4.408, "c": 7.408}, "sites": [["Ca", "4c", 0.0072, 0.25, 0.1878], ["Ir", "4c", 0.3122, 0.25, 0.9105], ["Ga", "4c", 0.1748, 0.25, 0.5907]]}}, "notes_on_the_results": {"notes": ["No lower state came from starting with parallel spins."]}, "run_times": {"relaxation_and_ground_state": ["The learned potential PET-MAD, first guess at the structure, which DFT may not use (12 atoms): 12 s on 4 vCPUs (AMD EPYC).", "Our DFT code, r²SCAN single point, 4 runs (12 atoms): from 14 s (144 k-points, light settings) to 26 s (144 k-points, spin-polarised, light settings) on 4 vCPUs (AMD EPYC), summing to 84 s.", "Our DFT code, r²SCAN single point (12 atoms, 400 k-points): 12 s on 16 vCPUs (AMD EPYC).", "Our DFT code, r²SCAN relaxation (12 atoms, 168 k-points, 8 steps): 22 s on 16 vCPUs (AMD EPYC).", "Our DFT code, r²SCAN single point with band energies (12 atoms, 192 k-points, bands at 190 k-points): 18 s on 16 vCPUs (AMD EPYC).", "Our DFT code, r²SCAN single point with density of states (12 atoms, 108 k-points, 864-point k-mesh for the density of states): 13 s on 16 vCPUs (AMD EPYC).", "Our DFT code, r²SCAN+SOC single point with density of states (12 atoms, 108 k-points, 864-point k-mesh for the density of states): 46 s on 16 vCPUs (AMD EPYC).", "Together these used 36 vCPU-minutes."]}}